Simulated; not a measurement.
{"formula": "YSc2S", "space_group": "R3m", "property": "plasma frequency and Fermi velocity", "method": {"name": "r²SCAN", "program": "The DFT code and BoltzTraP2 26.3.1", "known_error": "In our tests on 28 metals, its plasma frequencies missed the measured ones by 13% in the median and were mostly too high, most of all in the magnets Fe and FeSn, at 1.7 and 2.6 times the measured."}, "notes": ["BoltzTraP2 interpolated the bands from 595 irreducible k-points. The sums over the Fermi surface are at 300 K, without spin–orbit coupling. The plasma frequency is Drude's, unscreened. All electrons are taken to have one mean free path λ, which isn't calculated. Correlations that make electrons heavier are left out.", "These are the figures of the magnetic order that is given, and can change much with that order.", "The remaining notes are on the crystal's structure and ground state.", "r²SCAN can give a metal moments that are too large, or that the real one lacks, and can choose the wrong order."], "caution": "The crystal's structure or ground state is in some doubt; see the notes after the results.", "values": {"plasma_frequency_eV": 1.86, "rms_fermi_velocity_1e5_m_per_s": 2.76, "resistivity_times_mean_free_path_1e-16_ohm_m2": 40.7, "lowest_plasma_frequency_eV": 1.61, "highest_plasma_frequency_eV": 1.97, "resistivity_times_mean_free_path_along_best_axis_1e-16_ohm_m2": 35.9, "resistivity_times_mean_free_path_along_worst_axis_1e-16_ohm_m2": 55.5, "spin_polarisation_of_current_percent": 51}, "structure": {"cell": {"a": 3.562, "c": 25.996}, "sites": [["Y", "3a", 0, 0, 0], ["Sc", "3a", 0, 0, 0.2246], ["Sc", "3a", 0, 0, 0.4419], ["S", "3a", 0, 0, 0.8336]], "relaxed_in": "r²SCAN", "starting_structure": "a calculated one from the Alexandria database"}, "ground_state": {"method": "r²SCAN", "program": "dft", "energy_above_hull_meV_per_atom": 103, "magnetic_order": "ferromagnetic", "kind_of_order_is_decided_in_this_method": false}, "notes_on_the_results": {"notes": ["The plasma frequency is 1.97 eV in the ab plane and 1.61 along c, with a root mean square of 1.86.", "The resistivity times λ is 35.9 × 10⁻¹⁶ Ω m² in the ab plane and 55.5 along c, with a harmonic mean of 40.7.", "The mean plasma frequency is 1.62 eV for the majority spin and 0.92 eV for the minority spin, which add in squares. In these sums the two spins have 0.30 and 0.11 states per eV and atom, with root-mean-square velocities of 2.79 and 2.66 × 10⁵ m/s. With one relaxation time, the current's spin polarisation is 51%, in favour of the majority spin.", "The remaining notes are on the crystal's structure and ground state.", "The magnetic order is undecided, since the lowest states are too close to rank with confidence."]}, "run_times": {"this_property": ["r²SCAN single point with band energies, 5 runs (4 atoms, 3,136 k-points, spin-polarised): from 40 s (bands at 256 k-points) to 79 s (bands at 88 k-points) on 16 vCPUs (Intel Xeon), summing to 4.5 min.", "BoltzTraP2, band interpolation and Boltzmann transport, 3 runs (4 atoms, 7 bands): from 4 s (88 irreducible k-points) to 5 s (595 irreducible k-points) on 4 vCPUs (AMD EPYC), summing to 14 s.", "Together these used 74 vCPU-minutes."]}}